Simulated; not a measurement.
{"formula": "Ta2FeCo9", "space_group": "P4/mmm", "property": "orbital make-up of the electronic states", "method": {"name": "r²SCAN, with Löwdin's projections of the states", "program": "our DFT code", "known_error": "In our tests on 61 crystals, our DFT code and VASP agreed within 0.05 eV on a centre and 1 point on a share nine times in ten, but another choice of orbitals often changes a share by 10 to 60% of itself, and typically moves a centre by 0.1 eV, or by 0.3 for an early metal's d and 0.7 for a metal's p."}, "notes": ["Our DFT code projects the states on free atoms' orbitals, made orthogonal by Löwdin's method, and our own script averages over energy, so counts and shares are approximate.", "A shell's centre is the mean energy of the middle 80% of its filled states, over all its element's atoms, and its marks are the means around their 10% and 90% points. Its count includes its share of the bonds, so a formally empty shell has one too.", "Energies are from the Fermi level, and states are counted down to −12 eV, or −17 for Ta 5d. A shell may have gaps between its marks, so its centre is a mean and needn't be a level. Weight in a distant band can pull a mark far out, and the centre too.", "Densities of states are of both spins, and are converged to about 5%, except beside narrow peaks and in dips. Those at the Fermi level are averaged over about 0.1 eV, so beside a steep edge they take in its tail.", "The rest of the states lies in shells that aren't named, such as most elements' outer s, or in no orbital, as between the atoms. Most metals' empty p shells aren't projected on, so their neighbours' counts and shares take in part of that weight.", "These states are calculated without spin–orbit coupling, which would split Ta 5d.", "The remaining notes are on the crystal's structure and ground state.", "r²SCAN puts the magnetic metals Cr, Fe and Co too low in energy beside many of their compounds, so one that has been made can seem unstable, most of all where that element is among its competing phases.", "r²SCAN can give a metal moments that are too large, or that the real one lacks, and can choose the wrong order."], "structure": {"cell": {"a": 3.59, "c": 10.859}, "sites": [["Ta", "2g", 0, 0, 0.3349], ["Fe", "1a", 0, 0, 0], ["Co", "1c", 0.5, 0.5, 0], ["Co", "2e", 0, 0.5, 0.5], ["Co", "2h", 0.5, 0.5, 0.3317], ["Co", "4i", 0, 0.5, 0.1574]], "relaxed_in": "r²SCAN", "starting_structure": "a calculated one from the Alexandria database"}, "values": {"filled_shells": {"Ta 5d": {"electrons_per_atom": 4.1, "centre_eV": -3.41, "lower_mark_eV": -5.3, "upper_mark_eV": -1.2}, "Fe 3d": {"electrons_per_atom": 6.7, "centre_eV": -3.03, "lower_mark_eV": -5.1, "upper_mark_eV": -0.9}, "Co 3d": {"electrons_per_atom": 7.8, "centre_eV": -2.35, "lower_mark_eV": -4.4, "upper_mark_eV": -0.7}}, "states_at_the_fermi_level_per_eV_per_atom": 0.46, "mean_states_per_eV_per_atom_in_ranges_from_the_fermi_level": {"−1.5 to 0 eV": 1.37, "−0.3 to 0 eV": 0.64, "0 to 0.3 eV": 0.52, "0 to 1.5 eV": 0.84}, "shares_at_the_fermi_level_percent": {"Co 3d": 81, "Ta 5d": 5, "Fe 3d": 5, "the rest": 10}, "states_at_the_fermi_level_per_eV_per_atom_of_its_element": {"Ta 5d": 0.13, "Fe 3d": 0.25, "Co 3d": 0.49}}, "ground_state": {"method": "r²SCAN", "program": "our DFT code", "energy_above_hull_meV_per_atom": 64, "magnetic_order": "ferromagnetic"}, "notes_on_the_results": {"notes": ["Within 1.5 eV of the Fermi level the density of states, per eV and atom and averaged over about 0.1 eV, is highest (2.04) at −1.45 eV. Within 1.5 eV of the Fermi level it is lowest (0.46) at the Fermi level."]}, "run_times": {"this_property": ["Our DFT code, r²SCAN single point with density of states (12 atoms, 400 k-points, 1,944-point k-mesh for the density of states, spin-polarised): 1.7 min on 16 vCPUs (Intel Xeon)."]}}